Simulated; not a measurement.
{"formula": "Ag2MgF4", "space_group": "Cmmm", "property": "band gap", "method": {"name": "HSE06, without phonons or spin–orbit coupling, but for the values that name the coupling", "program": "dft", "known_error": "In our tests on 80 compounds of Cu or Ag, HSE06 missed the measured gap by 0.35 eV on average, and was usually too narrow."}, "notes": ["Coordinates of k are in the reciprocal axes of the conventional cell."], "structure": {"cell": {"a": 5.243, "b": 11.426, "c": 3.048}, "sites": [["Ag", "4i", 0, 0.173, 0], ["Mg", "2c", 0.5, 0, 0.5], ["F", "4g", 0.2537, 0, 0], ["F", "4j", 0, 0.3293, 0.5]], "relaxed_in": "r²SCAN", "starting_structure": "a calculated one from the Alexandria database"}, "values": {"band_gap_eV": 3.24, "gap_type": "indirect", "valence_top_at": "zone-boundary point k = (0, 1, 0.5)", "conduction_bottom_at": "Γ", "least_direct_gap_eV": 3.45, "least_direct_gap_at": "Γ", "band_gap_with_spin_orbit_eV": 3.14}, "ground_state": {"method": "r²SCAN", "program": "dft", "energy_above_hull_meV_per_atom": 41, "band_gap_eV": 1.82, "magnetic_order": "none"}, "notes_on_the_results": {"notes": ["The gap with spin–orbit coupling is HSE06's, less the 0.10 eV that the coupling takes from the gap in r²SCAN on this structure."]}, "run_times": {"this_property": ["HSE06 single point with band energies (7 atoms, 96 k-points, bands at 2 k-points): 9 s on 16 vCPUs (AMD EPYC).", "r²SCAN+SOC single point with band energies (7 atoms, 96 k-points, with a search for the band edges over many further k-points): 7 s on 16 vCPUs (AMD EPYC).", "Together these used 4.3 vCPU-minutes.", "Of these, the runs added for a study of the band edges with spin–orbit coupling (methods run: r²SCAN+SOC) used 1.9 vCPU-minutes.", "A calculation may also rest on runs that weren't added for it."]}}